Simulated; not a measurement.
{"film": "Ni2Al3", "face": "Ni₂Al₃(10-11)", "precursor": "Ni(PF3)4", "co_reactants": ["AlI3", "H2"], "about": "A calculated cycle of thermal atomic layer deposition (ALD), in growth on one face of the film itself, so it says nothing of nucleation on another material. Its values are calculated, and use a measurement only where they say so. The precursor and the process may never have been tried, and volatility wasn't calculated. * marks an adsorbed species, (g) a gas and (s) a solid. Formulas show which atoms are joined, and no multiple bonds.", "caveat": "In rev-vdW-DF2's tests of this slab with Cl, CO and an adatom, a finer k-mesh than the energies' moved an energy of adsorption by up to 0.01 eV (0.9%), a wider cell (where the site was the same) by 0.01 eV (0.9%), and more held layers by 0.04 eV (2.9%), where the percentages are of those energies' mean size.", "series": ["Thermal ALD on Ni₂Al₃(10-11) with AlI3 and then H2, in which the metal's precursor changes", "Thermal ALD on Ni₂Al₃(10-11) from Ni(PF3)4, in which the co-reactant changes", "Thermal ALD from Ni(PF3)4 and AlI3 and then H2, in which the film or its face changes"], "conditions": "Ni(PF3)4 at 10 Pa for 2 s, then AlI3 at 100 Pa for 10 s, then H2 at 100 Pa for 10 s, each followed by 5 s in vacuum. Single AlI3 units are in equilibrium with larger molecules, which are taken to land as such units with no barrier.", "method": {"slab": "The slab was cut from the crystal at rev-vdW-DF2's lattice (a = 4.023, c = 4.895 Å), and is 8.5 Å thick, with its lowest 56% of atoms held and Al outermost. In rev-vdW-DF2 it had the lowest surface energy of 27 endings of 9 low-index faces that aren't polar, each in its smallest cell, at chemical potentials midway between those of the film's equilibria with its two neighbouring solids.", "dft": "Plane-wave PAW DFT in our DFT code. Each adsorbed fragment and each step was calculated alone on a slab about 11 to 14 Å wide. Learned potentials proposed poses and paths, and rev-vdW-DF2 gave the structures and the adsorbates' harmonic vibrations. r²SCAN+rVV10, optB88-vdW and RPBE are single points on those. optB88-vdW is close kin to rev-vdW-DF2, so their agreement shows little. RPBE has no dispersion, and can leave a molecule unbound on those structures, which acts as a false barrier to its landing, so its kinetics means little for bulky precursors.", "network": "The steps were listed by rule: the loss of each ligand, the scissions of small fragments, chosen transfers of H and of ligands, and the ways to volatile products. A step outside that list may be faster. A metal complex or silane that any of our cycles doses is taken only in the pose in which it lands, even where a step makes it on the face. Some have a form that is lower by 0.2 to about 2 eV, so such a step can be far too slow. The co-reactant by itself runs on all this cycle's steps, which depend on the precursor's ligands, so its own deposit, and whether growth counts as self-limited, can differ greatly between cycles on one face.", "rates": "Harmonic transition-state theory, on the adsorbates' own modes less a saddle's lowest, with those under 50 cm⁻¹ raised to that, and ideal gases with their full entropy. There's no tunnelling, and equivalent paths count once. Diffusion and a molecule's landing in its adsorbed state are assumed to have no barrier. An atom joins or leaves a solid, with no barrier, as a bare adatom. On a flat face a lone one usually lies well above the solid, so the last ligand may leave more easily at a real step or island. A metal atom can also do so with one of the face's O, as at a kink, and in a further run with one halogen. Either can give etching, which may or may not be real. Where DFT's layers of a compound film's own elements, or of Al or Zn, gather into islands, atoms also pass straight between those and the solids, which can speed etching as well as growth, though a step's values are a lone adatom's. Other atoms first have to leave theirs.", "simulation": "Our own mean-field rate equations, with 15 sites a nm² and nothing fitted to measurements, ran from the clean face for up to 100 cycles. Residues can go on building up for thousands, so even a growth that isn't marked as still changing may later fall, or stop. By-products never return, one with a metal, Si or B but no C or H leaves no faster than its vapour pressure in that functional allows (where it isn't also a reactant, and the calculated solids and 100 Pa of O2 can make it up; RPBE's is often many powers of ten above the others', and can give false etching), and the face keeps its structure. In a cycle, residues stay on top and block the face, and a solid that their chemical potentials favour is only noted. The precursor was also run by itself, on the steps that all its cycles on this face share, and once more with its metal's carbides, nitrides, oxides and phosphides free to grow and one atomic layer of the film within reach. Any carbon of its own can also become graphite, with no barrier, in a third such run, and in no other. In those three its own O, and its N except on a nitride, are crowded as its other fragments are. No other solid has a surface of its own, so the model can miss the growth of an oxide that ends a real window. The cycles ended sooner only where they repeated exactly, or were very slow to integrate. Any others are marked as still changing if their deposit varied by over 5% plus 0.005 atoms a nm² in the last 30, unless they swing. A swing's mean can depend on the time steps. The metal and each calculated compound of the film's two elements can grow, with no barrier to nucleation or to mixing, though a bare metal atom reaches a compound only through its pure solid, and one atomic layer of the earlier film can react in each cycle, or in the whole of a reactant's run by itself. Many windows rest on that depth. Bare foreign adatoms that are under 1e-20 a site name no solid, unless the face also holds islands of them, or bare carbon chains.", "crowding": "A fragment's binding weakens as in DFT's layers of it, or of one with the same two or more atoms other than H, and steeply beyond the densest, which a small cell can make too sharp for a large ligand. Any other, and NH3, is raised by the layer's spreading pressure times its van der Waals footprint, and if it's volatile by at most its binding. Any attraction in DFT's layers is left out, unless single atoms gather into islands. A gas with a calculated vapour pressure counts as volatile above 1e-4 Pa, a sharp switch that can itself start or stop the growth. Only this cycle's own layers lend their curves, so another cycle on this face may crowd the same fragment differently. A molecule that may lie on top of the layer takes almost no room, so one that evaporates slowly can pile up past a layer. A metal complex's saddle is raised as its reactants are, and any other by the mean of its two sides. There are no hydrogen bonds between unlike species, so NH3 and H2O are hindered too much. In 5678 of our rev-vdW-DF2 calculations of a fragment or a saddle in a layer of another, made after this rule was chosen, the mean rise was 0.52 eV, and 0.80 eV by this rule, whose mean error was 0.50 eV (77% of the rises' mean size). 40% of those layers were of O, CO, Cl or F, and 75% on pure metals. A full layer can jam, since a step's products need their whole size in it, which can give a false lack of growth. Growth can be very sensitive to those sizes: making one residue 7% smaller cut one cycle's a hundredfold, and giving fragments that differ only in H their own sizes, in place of one, moved some onsets by over 200 K, in several functionals alike. The model also assumes that H crowds only H, that bare metal atoms crowd only each other, that a co-reactant's own O, N, halogen, Si, B, Al or Zn species crowd only each other (but for O beside a halide or oxide precursor), and that all the rest crowd each other. In DFT's layers those groups do crowd each other. The assumption stands in for a real layer's defects and for reactions on top of it, so the groups' amounts can add up to more than a real face holds. One further run has a single group."}, "checks_against_measurements": ["This model missed our pass mark against published processes (70% of each outcome right, and temperatures within 50 K, better than guessing their median and 75% in order). So did an earlier version, whose cases guided its changes. It ran at its own doses, on flat faces, and is fitted to no case, but wasn't built blind to any. Growth counted, self-limited or not, at any temperature that the paper tried, unless one foreign solid stayed favoured. The figures are rev-vdW-DF2's. Its new cases are too few for a pass. Of 6 processes that grew the metal, it grew it in 3, but all of those are just old cases with one more dose. In 6 that grew an oxide or a nitride, it grew no metal, but nothing else either. For 7 precursors, its temperatures of decomposition were a mean 219 K from the published ones (42% of the absolute temperature; +162 K with its sign), or 120 K (23%; +40 K) if their carbon can become graphite, against 85 K for guessing their median. Many of the published ones are only upper bounds, and one is disputed. On the old cases, which are no test of the changes, it grew the metal in 19 of the 24 that did (RPBE in 4, and rev-vdW-DF2 in 2 if every adsorbate crowds every other), and wrongly in 3 of the 11 that didn't. It was off by 78 K (16%; +58 K) in 18 lowest reported temperatures of growth, against 47 K for guessing, and by 267 K (50%; +255 K) in 8 of decomposition, or 126 K (24%; +37 K) with graphite, against 86 K. Temperatures outside 50 to 650 °C count as those ends, and without graphite 9 of the 15 precursors didn't decompose below 650 °C. Most of the processes that grew the metal burn the ligands of Ru, Rh or Ir, and none confirms the model's growth from a chloride, or of a silicide or an aluminide.", "The model also missed our pass mark on published processes for Co, Cu, Ni, Pt, W and four nitrides, with no silicide or aluminide among them. They were listed beforehand, but the model was then changed after runs on closely related cycles, and a few weren't calculated. In rev-vdW-DF2 it grew the metal in 13 of 15 that did (7 if every adsorbate crowds every other, and 4 in RPBE), though two of those were only a Cu precursor's own decomposition. The count stayed at 13 until more of nitrogen's steps were added, which made it 14, but that came after these results had been seen, so the gain is no test. It grew the metal in just 2 of 12 more that had been set aside as poorer tests. It grew a conducting nitride in 2 of 10 that did, and only from 450 °C. Of 28 that gave an oxide, another nitride or nothing, it wrongly grew the conductor in 11 (4 with that crowding), and nothing in 14. With O₂ or O₃ as the only co-reactant, all 12 processes of Co, Cu, Ni and W really gave oxides, but it gave the metal in 7. It was off by a mean 122 K (23% of the absolute temperature; +89 K with its sign) in 11 lowest reported temperatures of growth, most of all on the nitrides, against 79 K for guessing their median. In 11 temperatures of decomposition, many only bounds and none on Cu or Ni, it was off by 264 K (51%; +264 K), or 135 K (26%; +84 K) with graphite, against 66 K. Those figures count as 650 °C the 2 that didn't grow below that, and the 7 that didn't decompose (1 with graphite).", "Against the tabulated enthalpies of 26 whole reactions of 12 precursors (halides, carbonyls and RuO₄), for each molecule of precursor, the mean absolute error was 1.57 eV (47% of the mean size) in rev-vdW-DF2, 1.59 (47%) in r²SCAN+rVV10, 1.94 (57%) in optB88-vdW and 1.76 (52%) in RPBE. Every one was too far uphill in every method, so the methods' spread doesn't show this error. VASP repeated three of them in all but RPBE, and was a further 0.05 to 0.36 eV uphill (2% to 13% of the error). In rev-vdW-DF2, 93 differences between them of over 0.3 eV (5.1 on average) were 15% off, and 95% had the right sign. So rev-vdW-DF2 missed our pass mark (0.5 eV and 15%). For 3 that burn two precursors' ligands, the mean absolute error was 5.53 eV (8.9% of the mean size) in rev-vdW-DF2, 4.46 (7.1%) in r²SCAN+rVV10, 5.67 (9.1%) in optB88-vdW and 4.88 (7.8%) in RPBE. So rev-vdW-DF2 missed our pass mark (the same).", "Against 15 barriers of small molecules on Ru, Rh, Ir and NiAl, derived from measurements (three are those of functionals that match molecular beams, one of them RPBE), the mean absolute error was 0.41 eV (46% of the mean size) in rev-vdW-DF2, 0.50 (55%) in r²SCAN+rVV10, 0.35 (39%) in optB88-vdW and 0.16 (18%) in RPBE. On average rev-vdW-DF2 put the 7 from the gas 0.56 eV (77%) too low, the 5 splittings on the surface 0.29 eV (31%) too low and the 3 recombinations 0.28 eV (22%) too high. In rev-vdW-DF2, 29 differences between them of over 0.2 eV (0.87 on average) were 58% off, and 86% had the right sign. So rev-vdW-DF2 missed our pass mark (0.2 eV and 25%, with differences under 50% off and 85% right in sign). RPBE met it. Trends between faces are barely tested. No measured case had a halogen, a precursor or a large ligand, or was on Mo or a silicide.", "Against 9 binding energies of H, O and small molecules on Ru, Rh and Ir, derived from measurements, the mean absolute error was 0.33 eV (29% of the mean size) in rev-vdW-DF2, 0.49 (43%) in r²SCAN+rVV10, 0.33 (29%) in optB88-vdW and 0.29 (25%) in RPBE. In rev-vdW-DF2, all of them were too strong. RPBE's error is mostly that of NH₃ and two alkanes, which it binds too weakly or not at all. In rev-vdW-DF2, 7 differences between them of over 0.2 eV (0.61 on average) were 25% off, and 100% had the right sign. So rev-vdW-DF2 missed our pass mark (0.2 eV and 25%, with differences under 50% off and 85% right in sign). Trends between faces are barely tested. No measured case had a halogen, a precursor or a large ligand, or was on Mo or a compound."], "this_network": {"fragments": 41, "steps": {"with a saddle": 39, "with no saddle on their lowest proposed path": 3, "with an estimated top": 1, "dropped, since a fragment of theirs falls apart by itself": 2, "left out for want of a value": 1}, "layers": 8, "left_out": ["AlI* + H* → Al* + HI*"]}, "how_steps_are_given": "Each functional's list is the reaction energy and the barrier (electronic, in eV), and log10 of the rate constant per second at 200, 300 and 400 °C. All are for the bare face, and count from reactants that lie apart, so crowding changes them. A rate is the constant times each reactant's coverage, and a landing's is for one site at its dose's pressure. The bonds and the prefactor are rev-vdW-DF2's, and the prefactor goes with the electronic barrier at 300 °C. The lists of fastest steps rank only scissions, chosen transfers and desorption, and not additions or most other reverse steps, which may be faster.", "cycle": {"simulation": "rev-vdW-DF2's at 400 °C", "outcome": "no growth of Ni2Al3", "route": "A closed route for one unit of film, which doesn't run at any useful rate. It's pieced together from the commonest steps in any of that simulation's cycles, with a preference for taking up a co-reactant and for ordinary by-products.", "net": {"reaction": "2 Ni(PF3)4(g) + 3 AlI3(g) + 9/2 H2(g) → Ni2Al3(s) + 8 PF3(g) + 9 HI(g)", "electronic energy, and free energy at 200, 300 and 400 °C with each gas at 1 bar, in eV": {"rev-vdW-DF2": [8.84, 2.59, 1.43, 0.3], "r²SCAN+rVV10": [10.66, 4.41, 3.26, 2.12], "optB88-vdW": [9.41, 3.16, 2.01, 0.87], "RPBE": [7.96, 1.71, 0.56, -0.58]}, "agreement": "The functionals agree on the sign at 300 °C, where they differ by up to 2.70 eV, or 149% of its mean size.", "by_other_methods": {"about": "Enthalpy at 298 K, partly from measurement. The gases and the solid's free atoms are in each method, in Gaussians, with rev-vdW-DF2's vibrations. The atoms condense by their elements' measured enthalpies of sublimation (CRC Handbook, 2000), and a compound forms from its elements in rev-vdW-DF2. It has no spin–orbit coupling, whose lowering of a heavy atom would put deposition further downhill. No rate or simulation uses it. Against the tabulated enthalpies of 12 reductions of gaseous halides and oxides by H₂, the mean absolute error was 0.46 eV (20% of the mean size) in ωB97M-V, 0.55 (23%) in ωB97M(2) and 0.35 (15%) in CCSD(T). So ωB97M-V missed our pass mark (0.5 eV and 15%). On the 26 reactions by which the slabs' methods were checked, the mean absolute error was 0.72 eV (21% of the mean size) in ωB97M-V, 0.85 (25%) in ωB97M(2) and 0.32 (9.4%) in CCSD(T). On the 3 that burn ligands, the mean absolute error was 1.68 eV (2.7% of the mean size) in ωB97M-V, 1.68 (2.7%) in ωB97M(2) and 0.32 (2.1%) in CCSD(T) (on the 1 that gave a value). No scored case had Rh or Ir. The double hybrid ωB97M(2) can break down on Ni and Co complexes: it gives 4.0 eV for Ni(CO)4 → Ni + 4 CO, over twice CCSD(T)'s 1.9. No scored case had Co.", "enthalpy_at_25_°C_eV": {"CCSD(T)": 9.12, "ωB97M-V": 7.28, "ωB97M(2)": 13.01}}}, "doses": [{"dose": "Ni(PF3)4", "sum": "2 Ni2Al3(s) + 2 Ni(PF3)4(g) → 6 NiAl(s) + 8 PF3(g)", "steps": [{"step": "Ni(PF3)4(g) → Ni(PF3)4*", "times": "2", "rev-vdW-DF2": [-0.5, 0.0, 3.6, 3.6, 3.3], "r²SCAN+rVV10": [-0.57, 0.0, 3.6, 3.6, 3.5], "optB88-vdW": [-0.68, 0.0, 3.6, 3.6, 3.5], "RPBE": [0.2, 0.2, -3.0, -2.4, -2.0]}, {"step": "Ni(PF3)4* → Ni(PF3)3* + PF3*", "times": "2", "note": "Its top isn't a converged saddle, but is held where a learned potential's was.", "rev-vdW-DF2": [-2.36, 5.4, 6.7, 7.6], "r²SCAN+rVV10": [-2.32, 0.97, 3.2, 4.9, 6.1], "optB88-vdW": [-2.4, 0.68, 6.4, 7.5, 8.3], "RPBE": [-1.64, 1.47, -2.0, 0.6, 2.4], "log10_prefactor": 13.5}, {"step": "Ni(PF3)3* → Ni(PF3)2* + PF3*", "times": "2", "note": "Its lowest proposed path had no saddle. Any further barrier is the height of a pose on that path over the lowest one.", "rev-vdW-DF2": [-2.0, 0.03, 12.8, 12.9, 13.0], "r²SCAN+rVV10": [-2.06, 0.0, 13.0, 13.1, 13.1], "optB88-vdW": [-2.03, 0.05, 12.5, 12.7, 12.8], "RPBE": [-1.81, 0.2, 11.0, 11.4, 11.7], "log10_prefactor": 13.2}, {"step": "Ni(PF3)2* → Ni(PF3)* + PF3*", "times": "2", "rev-vdW-DF2": [-0.39, 1.09, 1.4, 3.4, 4.8], "r²SCAN+rVV10": [-0.04, 1.28, -0.7, 1.7, 3.4], "optB88-vdW": [-0.48, 1.08, 1.4, 3.4, 4.8], "RPBE": [-0.28, 1.17, 0.5, 2.6, 4.1], "bonds_at_the_saddle": "Ni–P 2.61 Å", "log10_prefactor": 12.9}, {"step": "Ni(PF3)* → Ni* + PF3*", "times": "2", "rev-vdW-DF2": [-0.16, 0.94, 3.2, 4.9, 6.1], "r²SCAN+rVV10": [0.12, 1.12, 1.4, 3.4, 4.8], "optB88-vdW": [-0.28, 0.9, 3.7, 5.3, 6.5], "RPBE": [0.01, 0.95, 3.1, 4.9, 6.1], "bonds_at_the_saddle": "Ni–P 2.98 Å", "log10_prefactor": 13.2}, {"step": "PF3* → PF3(g)", "times": "8", "rev-vdW-DF2": [1.82, 1.82, -2.6, 0.6, 2.9], "r²SCAN+rVV10": [1.93, 1.93, -3.8, -0.3, 2.0], "optB88-vdW": [1.91, 1.91, -3.5, -0.1, 2.2], "RPBE": [1.19, 1.19, 4.1, 6.1, 7.6], "log10_prefactor": 16.6}, {"step": "Ni* → Ni(s)", "times": "2", "reaction_energy_eV": {"rev-vdW-DF2": 0.06, "r²SCAN+rVV10": -0.2, "optB88-vdW": 0.13, "RPBE": 0.2}}, {"step": "Ni2Al3(s) → 2 NiAl(s) + Al*", "times": "2", "reaction_energy_eV": {"rev-vdW-DF2": 0.41, "r²SCAN+rVV10": 0.47, "optB88-vdW": 0.44, "RPBE": 0.33}}, {"step": "Ni(s) + Al* → NiAl(s)", "times": "2", "reaction_energy_eV": {"rev-vdW-DF2": -1.23, "r²SCAN+rVV10": -1.34, "optB88-vdW": -1.15, "RPBE": -1.17}}]}, {"dose": "AlI3", "sum": "39/2 NiAl(s) + 3 AlI3(g) → 15/2 Ni2Al3(s) + 9/2 NiI2*", "steps": [{"step": "AlI3(g) → AlI3*", "times": "3", "rev-vdW-DF2": [-2.92, 0.0, 4.6, 4.6, 4.5], "r²SCAN+rVV10": [-3.02, 0.0, 4.4, 4.6, 4.5], "optB88-vdW": [-3.01, 0.0, 4.6, 4.6, 4.5], "RPBE": [-1.97, 0.0, 4.6, 4.6, 4.5]}, {"step": "AlI3* → AlI2* + I*, with no saddle by assumption", "times": "3", "note": "Many starts of AlI3* fell apart as they relaxed on the learned potential PET-MAD, so the simulation lets it split and rejoin with no saddle, beside any path that has one. DFT didn't test that.", "reaction_energy_eV": {"rev-vdW-DF2": -0.09, "r²SCAN+rVV10": -0.03, "optB88-vdW": -0.08, "RPBE": -0.24}}, {"step": "AlI2* → AlI* + I*", "times": "3", "rev-vdW-DF2": [-0.56, 0.12, 10.9, 11.1, 11.3], "r²SCAN+rVV10": [-0.69, 0.01, 12.0, 12.0, 12.1], "optB88-vdW": [-0.52, 0.16, 10.5, 10.8, 11.0], "RPBE": [-0.72, 0.14, 10.7, 10.9, 11.1], "bonds_at_the_saddle": "Al–I 3.04 Å", "log10_prefactor": 12.2}, {"step": "NiAl(s) → Ni(s) + Al*", "times": "9/2", "reaction_energy_eV": {"rev-vdW-DF2": 1.23, "r²SCAN+rVV10": 1.34, "optB88-vdW": 1.15, "RPBE": 1.17}}, {"step": "AlI* → Al* + I*", "times": "3", "rev-vdW-DF2": [-0.48, 0.16, 10.8, 11.1, 11.3], "r²SCAN+rVV10": [-0.49, 0.23, 10.1, 10.5, 10.8], "optB88-vdW": [-0.46, 0.17, 10.6, 10.9, 11.2], "RPBE": [-0.24, 0.47, 7.4, 8.3, 8.9], "bonds_at_the_saddle": "Al–I 3.04 Å", "log10_prefactor": 12.5}, {"step": "3 NiAl(s) + Al* → Ni3Al4(s)", "times": "5", "reaction_energy_eV": {"rev-vdW-DF2": -0.41, "r²SCAN+rVV10": -0.5, "optB88-vdW": -0.42, "RPBE": -0.34}}, {"step": "2 Ni3Al4(s) + Al* → 3 Ni2Al3(s)", "times": "5/2", "reaction_energy_eV": {"rev-vdW-DF2": -0.41, "r²SCAN+rVV10": -0.43, "optB88-vdW": -0.48, "RPBE": -0.31}}, {"step": "Ni(s) → Ni*", "times": "9/2", "reaction_energy_eV": {"rev-vdW-DF2": -0.06, "r²SCAN+rVV10": 0.2, "optB88-vdW": -0.13, "RPBE": -0.2}}, {"step": "Ni* + I* → NiI*", "times": "9/2", "rev-vdW-DF2": [-0.26, 0.14, 10.7, 10.9, 11.1], "r²SCAN+rVV10": [-0.4, 0.15, 10.6, 10.9, 11.1], "optB88-vdW": [-0.24, 0.13, 10.8, 11.1, 11.2], "RPBE": [-0.24, 0.17, 10.3, 10.6, 10.9], "bonds_at_the_saddle": "Ni–I 4.10 Å", "log10_prefactor": 12.2}, {"step": "NiI* + I* → NiI2*", "times": "9/2", "rev-vdW-DF2": [0.06, 0.14, 10.7, 10.9, 11.1], "r²SCAN+rVV10": [-0.02, 0.16, 10.5, 10.8, 11.0], "optB88-vdW": [0.06, 0.13, 10.8, 11.0, 11.2], "RPBE": [0.14, 0.17, 10.4, 10.7, 10.9], "bonds_at_the_saddle": "Ni–I 3.85 Å", "log10_prefactor": 12.2}]}, {"dose": "H2", "sum": "9/2 Ni2Al3(s) + 9/2 NiI2* + 9/2 H2(g) → 27/2 NiAl(s) + 9 HI(g)", "steps": [{"step": "NiI2* → NiI* + I*", "times": "9/2", "rev-vdW-DF2": [-0.06, 0.08, 11.5, 11.6, 11.7], "r²SCAN+rVV10": [0.02, 0.18, 10.4, 10.8, 11.0], "optB88-vdW": [-0.06, 0.06, 11.6, 11.8, 11.8], "RPBE": [-0.14, 0.03, 12.0, 12.0, 12.1], "bonds_at_the_saddle": "Ni–I 3.85 Å", "log10_prefactor": 12.3}, {"step": "H2(g) → H2*", "times": "9/2", "rev-vdW-DF2": [-0.05, 0.0, 5.8, 5.7, 5.7], "r²SCAN+rVV10": [-0.05, 0.0, 5.8, 5.7, 5.7], "optB88-vdW": [-0.06, 0.0, 5.8, 5.7, 5.7], "RPBE": [0.01, 0.01, 5.8, 5.7, 5.7]}, {"step": "NiI* → Ni* + I*", "times": "9/2", "rev-vdW-DF2": [0.26, 0.4, 8.0, 8.7, 9.3], "r²SCAN+rVV10": [0.4, 0.55, 6.4, 7.4, 8.2], "optB88-vdW": [0.24, 0.37, 8.4, 9.0, 9.5], "RPBE": [0.24, 0.42, 7.8, 8.6, 9.1], "bonds_at_the_saddle": "Ni–I 4.10 Å", "log10_prefactor": 12.3}, {"step": "H2* → 2 H*", "times": "9/2", "rev-vdW-DF2": [-0.8, 0.24, 8.2, 8.4, 8.6], "r²SCAN+rVV10": [-0.92, 0.27, 7.9, 8.2, 8.4], "optB88-vdW": [-0.87, 0.26, 8.0, 8.3, 8.5], "RPBE": [-0.73, 0.32, 7.3, 7.7, 8.0], "bonds_at_the_saddle": "H–H 0.92 Å", "log10_prefactor": 10.6}, {"step": "H* + I* → HI*", "times": "9", "rev-vdW-DF2": [2.22, 2.23, -10.5, -6.4, -3.5], "r²SCAN+rVV10": [2.44, 2.45, -12.8, -8.3, -5.1], "optB88-vdW": [2.29, 2.31, -11.3, -7.1, -4.1], "RPBE": [2.21, 2.25, -10.7, -6.6, -3.7], "bonds_at_the_saddle": "I–H 1.71 Å", "log10_prefactor": 13.2}, {"step": "HI* → HI(g)", "times": "9", "rev-vdW-DF2": [0.44, 0.44, 10.2, 10.9, 11.4], "r²SCAN+rVV10": [0.4, 0.4, 10.6, 11.2, 11.7], "optB88-vdW": [0.46, 0.46, 10.0, 10.7, 11.2], "RPBE": [0.06, 0.06, 13.0, 13.1, 13.1], "log10_prefactor": 14.8}, {"step": "Ni* → Ni(s)", "times": "9/2", "values": "as above"}, {"step": "Ni2Al3(s) → 2 NiAl(s) + Al*", "times": "9/2", "values": "as above"}, {"step": "Ni(s) + Al* → NiAl(s)", "times": "9/2", "values": "as above"}]}]}, "competing_reactions": {"fastest_steps_of_each_reactant_and_ligand": {"Ni(PF3)4*": [{"step": "Ni(PF3)4* → Ni(PF3)4(g)", "rev-vdW-DF2": [0.5, 0.5, 12.2, 12.9, 13.1], "r²SCAN+rVV10": [0.57, 0.57, 11.5, 12.3, 12.9], "optB88-vdW": [0.68, 0.68, 10.3, 11.4, 12.1], "RPBE": [-0.2, 0.0, 13.0, 13.1, 13.1], "log10_prefactor": 17.3}, {"step": "Ni(PF3)4* → Ni(PF3)3* + PF3*", "values": "as above"}], "AlI3*": [{"step": "AlI3* → AlI2* + I*, with no saddle by assumption", "values": "as above"}, {"step": "AlI3* → AlI2* + I*", "rev-vdW-DF2": [-0.09, 0.25, 10.2, 10.7, 11.0], "r²SCAN+rVV10": [-0.03, 0.33, 9.4, 10.0, 10.4], "optB88-vdW": [-0.08, 0.26, 10.1, 10.6, 10.9], "RPBE": [-0.24, 0.26, 10.1, 10.6, 10.9], "bonds_at_the_saddle": "Al–I 3.53 Å", "log10_prefactor": 12.9}, {"step": "AlI3* → AlI3(g)", "rev-vdW-DF2": [2.92, 2.92, -13.2, -8.0, -4.3], "r²SCAN+rVV10": [3.02, 3.02, -14.2, -8.8, -5.0], "optB88-vdW": [3.01, 3.01, -14.1, -8.7, -5.0], "RPBE": [1.97, 1.97, -3.0, 0.5, 2.9], "log10_prefactor": 17.8}], "H2*": [{"step": "H2* → H2(g)", "rev-vdW-DF2": [0.05, 0.05, 11.5, 11.4, 11.3], "r²SCAN+rVV10": [0.05, 0.05, 11.5, 11.4, 11.3], "optB88-vdW": [0.06, 0.06, 11.3, 11.3, 11.2], "RPBE": [-0.01, 0.0, 12.1, 11.9, 11.8], "log10_prefactor": 11.8}, {"step": "H2* → 2 H*", "values": "as above"}], "PF3*": [{"step": "PF3* → PF2* + F*", "note": "Its lowest proposed path had no saddle. Any further barrier is the height of a pose on that path over the lowest one. In DFT further bonds parted beyond its top.", "rev-vdW-DF2": [0.0, 13.0, 13.1, 13.1], "r²SCAN+rVV10": [-0.87, 0.0, 13.0, 13.1, 13.1], "optB88-vdW": [-0.78, 0.0, 13.0, 13.1, 13.1], "RPBE": [-0.94, 0.0, 13.0, 13.1, 13.1], "log10_prefactor": 13.1}, {"step": "PF3* → PF3(g)", "values": "as above"}]}, "the_precursor_alone": {"about": "One dose and purge of the precursor on the clean face at 400 °C, in rev-vdW-DF2's simulation.", "gases_given_off_less_taken_up_per_nm2": {"Ni(PF3)4(g)": -0.068, "AlF(g)": 0.053}, "left_on_each_nm2": {"F*": 0.76, "Al*": 0.39, "P*": 0.27}, "one_of_its_routes": "4 Ni2Al3(s) + Ni(PF3)4(g) → 3 Ni3Al4(s) + 12 F* + 4 P*", "steps": [{"step": "Ni(PF3)4(g) → Ni(PF3)4*", "values": "as above"}, {"step": "Ni(PF3)4* → Ni(PF3)3* + PF3*", "values": "as above"}, {"step": "Ni(PF3)3* → Ni(PF3)2* + PF3*", "values": "as above"}, {"step": "Ni(PF3)2* → Ni(PF3)* + PF3*", "values": "as above"}, {"step": "Ni(PF3)* → Ni* + PF3*", "values": "as above"}, {"step": "PF3* → PF2* + F*", "times": "4", "values": "as above"}, {"step": "PF2* → PF* + F*", "times": "4", "note": "Its lowest proposed path had no saddle. Any further barrier is the height of a pose on that path over the lowest one. In DFT further bonds parted beyond its top.", "rev-vdW-DF2": [-2.06, 0.0, 13.0, 13.1, 13.1], "r²SCAN+rVV10": [-2.21, 0.0, 13.0, 13.1, 13.1], "optB88-vdW": [-2.06, 0.0, 13.0, 13.1, 13.1], "RPBE": [-2.09, 0.0, 13.0, 13.1, 13.1], "log10_prefactor": 13.1}, {"step": "PF* → F* + P*", "times": "4", "rev-vdW-DF2": [-2.32, 0.39, 8.6, 9.3, 9.8], "r²SCAN+rVV10": [-2.53, 0.47, 7.8, 8.7, 9.3], "optB88-vdW": [-2.42, 0.35, 9.0, 9.7, 10.1], "RPBE": [-2.19, 0.46, 7.9, 8.7, 9.3], "bonds_at_the_saddle": "F–P 1.80 Å", "log10_prefactor": 12.8}, {"step": "Ni* → Ni(s)", "values": "as above"}, {"step": "3 Ni2Al3(s) → 2 Ni3Al4(s) + Al*", "times": "3/2", "reaction_energy_eV": {"rev-vdW-DF2": 0.41, "r²SCAN+rVV10": 0.43, "optB88-vdW": 0.48, "RPBE": 0.31}}, {"step": "2/3 Ni(s) + Al* → 1/3 Ni2Al3(s)", "times": "3/2", "reaction_energy_eV": {"rev-vdW-DF2": -0.96, "r²SCAN+rVV10": -1.05, "optB88-vdW": -0.91, "RPBE": -0.89}}]}, "by_thermodynamics": {"about": "Each reactant's most favourable overall reaction by itself or with the film, whatever its rate, among the calculated solids and this network's gases, by rev-vdW-DF2's free energy at 300 °C.", "Ni(PF3)4": {"reaction": "9 Ni2Al3(s) + Ni(PF3)4(g) → 4 AlF3(s) + 19 NiAl(s) + 4 AlP(s)", "electronic energy, and free energy at 200, 300 and 400 °C with each gas at 1 bar, in eV": {"rev-vdW-DF2": [-21.88, -20.61, -20.35, -20.09], "r²SCAN+rVV10": [-24.06, -22.79, -22.53, -22.26], "optB88-vdW": [-23.24, -21.97, -21.71, -21.44], "RPBE": [-17.87, -16.6, -16.34, -16.07]}, "agreement": "The functionals agree on the sign at 300 °C, where they differ by up to 6.19 eV, or 31% of its mean size."}, "AlI3": "none", "H2": "none"}, "decomposition_in_the_gas": {"method": "Single points in Gaussian bases in our DFT code, on PBE0-D3(BJ) structures, for the single steps that a search with the learned potential OrbMol-v2 found likeliest. Saddles have transition-state theory's rates, and bonds that break without one a ceiling, from rejoining at every collision. The rates are for 10 Pa of the vapour in 100 Pa of N2, and are forward ones alone, so less is lost where the products rejoin. Surfaces, chains and routes of several steps aren't counted, and can be far faster. Against 5 measured rates of silanes' and aluminium alkyls' eliminations at high pressure, the rates were off by a mean factor of 18.1 in ωB97M-V, 19.8 in PBE0-D3(BJ) and 86.0 in r²SCAN-D4. As free-energy barriers, in ωB97M-V, 8 differences between them of over 0.2 eV (0.68 on average) were 29% off, and 100% had the right sign. So ωB97M-V missed our pass mark (tenfold, with differences under 50% off and 85% right in sign). No transition metal's rate was checked, nor the slowing at low pressure. These rates aren't in the simulation.", "Ni(PF3)4": {"fastest_at_400_°C": "Ni(PF3)4 → Ni(PF3)3 + PF3", "log10 of a ceiling on the calculated channels' forward rate per second at 200, 300 and 400 °C": {"ωB97M-V": [4.4, 6.3, 6.7], "PBE0-D3(BJ)": [3.4, 6.0, 6.6], "r²SCAN-D4": [0.8, 4.1, 6.1], "ωB97M(2)": [-0.8, 2.8, 5.3], "CCSD(T)": [2.4, 5.4, 6.5]}}, "AlI3": {"fastest_at_400_°C": "AlI3 → AlI2 + I", "log10 of a ceiling on the calculated channels' forward rate per second at 200, 300 and 400 °C": {"ωB97M-V": [-21.0, -15.3, -11.3], "PBE0-D3(BJ)": [-20.9, -15.2, -11.2], "r²SCAN-D4": [-20.4, -14.8, -10.9], "ωB97M(2)": [-22.0, -16.1, -12.0], "CCSD(T)": [-21.9, -16.1, -12.0]}, "notes_on_the_results": {"doubts": ["The splitting of Al2I6 isn't counted as decomposition. In ωB97M-V, 14.1% of the formula units in 10 Pa are single AlI3 at 100 °C, and 100% at 400 °C. The total lacks their reactions with each other, and the oligomers' own channels."]}}, "H2": {"fastest_at_400_°C": "H2 → 2 H", "log10 of a ceiling on the calculated channels' forward rate per second at 200, 300 and 400 °C": {"ωB97M-V": [-39.8, -31.6, -25.8], "PBE0-D3(BJ)": [-38.0, -30.1, -24.5], "r²SCAN-D4": [-39.4, -31.3, -25.6], "ωB97M(2)": [-39.8, -31.6, -25.8], "CCSD(T)": [-40.2, -31.9, -26.1]}}}}, "simulated_growth": {"about": "Simulated every 25 °C. Growth is the metal's atoms a nm² in the last cycle, and counts from 0.15. It's unlimited, as in chemical vapour deposition, if it's over 30 or if a dose of the precursor by itself still deposits over a quarter as much after 200 to 1,900 s of it, on the shared steps, which lack any traps or routes that this cycle's add. That deposit may then still be changing, by tenfold or more. What one reactant deposits otherwise is named at about that share, and etching is a net loss of the metal. Such rates assume an endless supply of gas. Self-limited growth needn't be saturated, since the cycle may clear the residues that stop a reactant by itself. A window is where growth is self-limited, the metal's share of the deposit is within 9 at.% of the film's, the precursor doesn't go on depositing with its residues, and no foreign solid is named. One is named only if it's favoured at the end of every dose (in unlimited growth, of the precursor's), among the elements and the incomplete set of compounds, nearly all binary, that were calculated. The face also has to hold over one atom a nm² of each of its foreign elements, even if only in whole ligands, so a solid may be favoured within a window too. Of several, the one that gains most for each of its atoms is named, though another may be more stable. All four functionals put every checked deposition from a halide, a carbonyl or RuO4 too far uphill, by about half of its enthalpy's mean size, so a lack of growth, or etching, may be false even where they agree.", "rev-vdW-DF2": {"outcomes": {"50 to 650 °C": "no growth of Ni2Al3"}, "°C": [100, 150, 200, 250, 300, 350, 400], "Ni in a cycle": [0, 0, 0, -0.0054, 0, 0, 0], "Al in a cycle": [0, 0, 0, -0.022, 0, 0, 0], "Ni from the precursor alone": [0, 0, 0, 0, 0, 0, 0], "still_changing_in_the_last_cycle": "275 °C", "at_400_°C_where_the_cycles_give_no_growth": {"left_on_each_nm2": {"NiI2*": 3.0, "P*": 2.5, "Ni*": 0.34, "I*": 0.17}, "most_limiting_step": "The face is still slowly filling with P, of which the doses remove less than they bring."}}, "r²SCAN+rVV10": {"outcomes": {"50 to 650 °C": "no growth of Ni2Al3"}, "°C": [100, 150, 200, 250, 300, 350, 400], "Ni in a cycle": [0, 0, 0, 0, 0, 0, -0.01], "Al in a cycle": [0, 0, 0, 0, 0, -0.012, -0.017], "Ni from the precursor alone": [0, 0, 0, 0, 0, 0, 0], "still_changing_in_the_last_cycle": "400 to 425 °C", "at_400_°C_where_the_cycles_give_no_growth": {"left_on_each_nm2": {"NiI2*": 2.2, "P*": 1.5, "I*": 1.3}}}, "optB88-vdW": {"outcomes": {"50 to 150 °C": "no growth of Ni2Al3, with solid AlF3 favoured", "175 to 425 °C": "no growth of Ni2Al3", "450 to 625 °C": "no growth of Ni2Al3, with solid Ni12P5 favoured", "650 °C": "etching, with solid Ni12P5 favoured"}, "°C": [100, 150, 200, 250, 300, 350, 400], "Ni in a cycle": [0, 0, 0, 0, 0, 0, 0], "Al in a cycle": [0, 0, -0.0076, -0.02, -0.0069, -0.0078, 0], "Ni from the precursor alone": [0, 0, 0, 0, 0, 0, -0.016], "still_changing_in_the_last_cycle": "225 to 250 and 325 to 350 °C", "at_400_°C_where_the_cycles_give_no_growth": {"left_on_each_nm2": {"Ni*": 4.2, "P*": 4.0, "NiI2*": 3.1, "NiI*": 0.054}, "most_limiting_step": "The face is still slowly filling with P, of which the doses remove less than they bring."}}, "RPBE": {"outcomes": {"50 to 175 °C": "no growth of Ni2Al3", "200 °C": "no growth of Ni2Al3; a dose converts or removes nearly all of the main solid within reach, so the amounts may depend on that assumed depth", "225 to 500 °C": "no growth of Ni2Al3", "525 to 575 °C": "etching", "600 to 650 °C": "etching; a dose converts or removes nearly all of the main solid within reach, so the amounts may depend on that assumed depth"}, "°C": [100, 150, 200, 250, 300, 350, 400], "Ni in a cycle": [-0.018, -0.0053, -0.0084, 0, -0.01, 0, -0.0059], "Al in a cycle": [-0.033, -0.012, -0.028, 0, -0.015, 0, -0.0095], "Ni from the precursor alone": [0, 0, 0, 0, 0, 0, 0], "still_changing_in_the_last_cycle": "150, 225, 325 and 375 to 425 °C", "at_400_°C_where_the_cycles_give_no_growth": {"left_on_each_nm2": {"Ni*": 7.7, "NiI2*": 2.8, "NiI*": 0.51}, "most_limiting_step": "None was confirmed. Making AlI3* → AlI2* + I* ten times faster both ways raises the growth a few cycles later from -0.0049 to 0.051, the most of 12 tried that pile up no residue, but that gain fades. Over the last 20 of 200 more cycles the mean growth is -0.001 with that haste, and -0.00067 without. No other step was followed so long."}}, "rev-vdW-DF2, if every adsorbate crowds every other": {"50 to 650 °C": "no growth of Ni2Al3"}, "rev-vdW-DF2, if a metal atom can join or leave the film with one halogen, as at a kink": {"50 to 650 °C": "no growth of Ni2Al3"}}, "one_simulated_cycle": {"about": "Cycle 100 of rev-vdW-DF2's simulation at 400 °C, on each nm². Only the largest amounts are given.", "doses": [{"dose": "Ni(PF3)4", "gases_given_off_less_taken_up": {}, "left_after_its_purge": {"NiI2*": 3.0, "P*": 2.5, "Ni*": 0.34, "I*": 0.17, "F*": 0.073}, "change_in_solids": {}}, {"dose": "AlI3", "gases_given_off_less_taken_up": {"AlI3(g)": -0.76, "AlI(g)": 0.73, "I2(g)": 0.7, "I(g)": 0.085, "AlFI2(g)": 0.022}, "left_after_its_purge": {"NiI2*": 3.0, "P*": 2.5, "Ni*": 0.34, "I*": 0.16, "F*": 0.052}, "change_in_solids": {}}, {"dose": "H2", "gases_given_off_less_taken_up": {}, "left_after_its_purge": {"NiI2*": 3.0, "P*": 2.5, "Ni*": 0.34, "I*": 0.17, "F*": 0.052}, "change_in_solids": {}}], "atoms_still_piling_up_in_each_cycle": {"P": 0.0062}}, "simulated_window_up_to_400_°C": {"rev-vdW-DF2": "none", "r²SCAN+rVV10": "none", "optB88-vdW": "none", "RPBE": "none", "agreement": "No functional has one.", "rev-vdW-DF2, if every adsorbate crowds every other": "none", "rev-vdW-DF2, if the steps whose tops weren't found have no barrier": "none", "rev-vdW-DF2, if a metal atom can join or leave the film with one halogen, as at a kink": "none"}}